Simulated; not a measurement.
{"formula": "PbAcCu2F8", "space_group": "I-4", "property": "orbital make-up of the electronic states", "method": {"name": "r²SCAN+U (U = 3 eV on Cu), with Löwdin's projections of the states", "program": "our DFT code", "known_error": "In our tests on eleven compounds of Cr to Ni, VASP's U, which acts on other orbitals than our DFT code's, gave the d states 1 to 9 points more of the valence edge, in one made the lowest empty state another band's, and moved the d states' centre up by up to 0.4 eV and the anion's p down by up to 0.6 in the five where those were compared, while another choice of orbitals often changes a share by 10 to 60% of itself."}, "notes": ["Our DFT code projects the states on free atoms' orbitals, made orthogonal by Löwdin's method, and our own script averages over energy, so counts and shares are approximate.", "A shell's centre is the mean energy of the middle 80% of its filled states, over all its element's atoms, and its marks are the means around their 10% and 90% points. Its count includes its share of the bonds, so a formally empty shell has one too.", "What a shell has below the lowest energy that is counted, as in the 2s bands of N, O and F, is left out, so its count can be short.", "Energies are from the Fermi level, and states are counted down to −12 eV, or −17 for Pb 6s. A shell may have gaps between its marks, so its centre is a mean and needn't be a level. Weight in a distant band can pull a mark far out, and the centre too.", "The U lowers the filled states of the shell that it acts on and raises the empty ones, so these figures depend on its size.", "Densities of states are of both spins, and are converged to about 5%, except beside narrow peaks and in dips. Those at the Fermi level are averaged over about 0.1 eV, so beside a steep edge they take in its tail.", "The rest of the states lies in shells that aren't named, such as most elements' outer s, or in no orbital, as between the atoms. Most metals' empty p shells aren't projected on, so their neighbours' counts and shares take in part of that weight.", "The d shell of Ac is wide enough to take in part of the neighbours' states, so its weight in the filled states and at the Fermi level can be too high.", "The f shell of Ac is empty in the free atom, so its count is mixed in from other states, and its weight in the filled states and at the Fermi level depends much on the projection.", "These states are calculated without spin–orbit coupling, which would split Pb 6p.", "The remaining notes are on the crystal's structure and ground state.", "r²SCAN+U can choose the wrong magnetic order, or give one to a crystal that really has none."], "caution": "The crystal's structure or ground state is in some doubt; see the notes after the results.", "values": {"filled_shells": {"Pb 6s": {"electrons_per_atom": 1.9, "centre_eV": -6.51, "lower_mark_eV": -8.7, "upper_mark_eV": -2.6}, "Pb 6p": {"electrons_per_atom": 0.6, "centre_eV": -5.92, "lower_mark_eV": -6.7, "upper_mark_eV": -4.1}, "Cu 3d": {"electrons_per_atom": 9.5, "centre_eV": -2.84, "lower_mark_eV": -5.6, "upper_mark_eV": -1.7}, "Ac 6d": {"electrons_per_atom": 0.8, "centre_eV": -5.88, "lower_mark_eV": -7.2, "upper_mark_eV": -3.9}, "Ac 5f": {"electrons_per_atom": 0.4, "centre_eV": -5.43, "lower_mark_eV": -7.3, "upper_mark_eV": -3.5}, "F 2p": {"electrons_per_atom": 5.6, "centre_eV": -5.22, "lower_mark_eV": -6.4, "upper_mark_eV": -3.5}}, "states_at_the_fermi_level_per_eV_per_atom": 0.86, "mean_states_per_eV_per_atom_in_ranges_from_the_fermi_level": {"−1.5 to 0 eV": 0.053, "−0.3 to 0 eV": 0.27, "0 to 0.3 eV": 0.29, "0 to 1.5 eV": 0.058}, "shares_at_the_fermi_level_percent": {"Cu 3d": 84, "F 2p": 12, "the rest": 2}, "states_at_the_fermi_level_per_eV_per_atom_of_its_element": {"Pb 6s": 0.022, "Pb 6p": 0.03, "Cu 3d": 4.33, "Ac 6d": 0.036, "Ac 5f": 0.021, "F 2p": 0.16}}, "structure": {"cell": {"a": 5.678, "c": 11.64}, "sites": [["Pb", "2a", 0, 0, 0], ["Cu", "2b", 0, 0, 0.5], ["Cu", "2c", 0, 0.5, 0.25], ["Ac", "2d", 0, 0.5, 0.75], ["F", "8g", 0.1485, 0.2805, 0.5745], ["F", "8g", 0.148, 0.7818, 0.181]], "relaxed_in": "r²SCAN+U (U = 3 eV on Cu)", "starting_structure": "a calculated one from the Alexandria database"}, "ground_state": {"method": "r²SCAN+U", "program": "our DFT code", "energy_above_hull_meV_per_atom": 121, "magnetic_order": "ferromagnetic", "kind_of_order_is_decided_in_this_method": false}, "notes_on_the_results": {"notes": ["Within 1.5 eV of the Fermi level the density of states, per eV and atom and averaged over about 0.1 eV, is highest (0.86) at the Fermi level. It stays above half of that from −0.08 to +0.08 eV. Within 1.5 eV of the Fermi level it is lowest (0.000) at the upper end of that range.", "The remaining notes are on the crystal's structure and ground state.", "The lowest calculated mixture of competing phases rests on the fitted energy of Cu, with which that metal's compounds are usually off by 0.1 eV for each of its atoms, and seldom by over 0.3. Alloys and other metal-rich compounds of Cu are left out in r²SCAN+U, and one of them might lower the mixture.", "The magnetic order is undecided, since the lowest states are too close to rank with confidence.", "The Cu ions lie on a symmetry axis and, by a rough count from the net moment, may have their d level partly filled. Uniform strains that split it led to no clearly lower state, but no run started from a Jahn–Teller distortion that alternates from ion to ion. So r²SCAN+U could have missed a gap that needs such a distortion, or an order of the orbitals or charges.", "The electrons with a U may settle in several states, and this is the lowest that a search found in this cell.", "The ground state's Fermi level lies less than 0.1 eV above a gap of about 1.7 eV, with 1 electron between them for every 12 atoms, and less than 0.1 eV below a gap of about 2.9 eV, with 1 hole between them for every 12 atoms.", "The crystal comes out as a metal with its U, which suits insulators: a U favours moments, and an order of charges or orbitals that would open a gap can be missed."]}, "run_times": {"this_property": ["Our DFT code, r²SCAN+U single point with density of states (12 atoms, 7×7×7 k-mesh, 13×13×13 k-mesh for the density of states, spin-polarised): 4.8 min on 16 vCPUs (Intel Xeon)."]}}